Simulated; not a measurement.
{"formula": "PbTiO3", "space_group": "P2/c", "property": "lattice thermal conductivity", "of": {"temperature_K": 300}, "method": {"name": "the phonons' Boltzmann equation by relaxation times, with three-phonon and isotope scattering, and wave-like tunnelling between branches, on forces from r²SCAN", "program": "The DFT code and phono3py 4.13, with our own scripts for the force constants", "known_error": "In our tests near 300 K, some in PBEsol, crystals that were too anharmonic for this method or had imaginary modes came out at 0.3 to 4 times the measured value."}, "notes": ["The crystal is taken as perfectly ordered, and any mixing of its elements on one kind of site, as in a solid solution, would usually lower the conductivity, and greatly if their masses differ widely.", "An element's sites are numbered in the order in which the structure lists them.", "Wavevectors q are in the reciprocal axes of the conventional cell.", "The vibrations are calculated without spin–orbit coupling, which can shift them with such heavy atoms.", "The remaining notes are on the crystal's structure and ground state.", "In a wide-gap oxide of Ti, V, Nb, Ta, Mo or W, the gap in r²SCAN is typically 0 to 15% below the measured edge of absorption, by our tests.", "With spin–orbit coupling a gap in r²SCAN is usually too narrow, so it needn't be nearer the real one than the gap without."], "caution": "Some of these results are doubtful; see the notes after them.", "values": {"conductivity_W_per_m_K": null}, "structure": {"cell": {"a": 5.68, "b": 5.169, "c": 6.022, "beta": 105.38}, "sites": [["Pb", "2e", 0, 0.2089, 0.25], ["Ti", "2f", 0.5, 0.706, 0.25], ["O", "2b", 0.5, 0.5, 0], ["O", "4g", 0.2293, 0.1032, 0.6521]], "relaxed_in": "r²SCAN", "starting_structure": "a calculated one from the Alexandria database"}, "ground_state": {"method": "r²SCAN", "program": "dft", "energy_above_hull_meV_per_atom": 52, "magnetic_order": "none"}, "notes_on_the_results": {"notes": ["The conductivity isn't settled, since the fitted force constants give imaginary phonons, among them one of 6i cm⁻¹ at q = (1/2, 1/2, 0) (in the Brillouin zone of P2/c), with 50% of its kinetic energy on Pb, 34% on O (26% on O1) and 15% on Ti, which may be the fit's error or a real instability.", "With the imaginary modes simply left out, phono3py gives 2.9 W/(m K) at 300 K, as a mean over directions, with principal values from 1.8 to 3.9. That is by relaxation times and tunnelling, and without four-phonon scattering. It may be far off, and counts as no value. In our test in DFT, five real crystals with modes of up to 110i cm⁻¹ came out at 0.3 to 1.9 times their measured conductivities.", "A separate calculation of its harmonic spectrum, by frozen waves, found no imaginary mode at its own wavevectors.", "The remaining notes are on the crystal's structure and ground state.", "The crystal's relaxation began in space group C2/c with 20 atoms in the primitive cell, and ended within 0.03 Å of the higher symmetry of space group P2/c.", "The crystal lies 52 meV per atom above another structure of this formula, a measured one (COD 2107521) in space group P4mm."]}, "run_times": {"this_property": ["Drawing of randomly displaced supercells: 2 s on 4 vCPUs (AMD EPYC).", "r²SCAN single point, 140 runs: from 10 s (30 atoms, 4 k-points) to 27 s (30 atoms, 18 k-points) on 4 vCPUs (AMD EPYC), summing to 43 min.", "r²SCAN single point, 6 runs (50 atoms): from 9 s (2×2×2 k-mesh) to 13 s (9 k-points) on 16 vCPUs (AMD EPYC), summing to 67 s.", "r²SCAN DFPT permittivity and Born charges with their ground state (10 atoms, 60 k-points, further k-points of its own for the field's response): 10 s on 16 vCPUs (AMD EPYC).", "phono3py, harmonic phonons, after a fit of force constants to given forces (10 atoms, 891 q-points): 59 s on 16 vCPUs (AMD EPYC).", "phono3py, phonon Boltzmann transport by relaxation times with three-phonon scattering, after a fit of force constants to given forces (10 atoms, 891 q-points): 5.5 min on 16 vCPUs (AMD EPYC).", "Together these used 5.0 vCPU-hours."]}}